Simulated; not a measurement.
{"formula": "Rb2MgF4", "space_group": "I4/mmm", "property": "Seebeck coefficient against doping and temperature", "of": {"carriers": "holes"}, "method": {"name": "Boltzmann equation at a constant relaxation time, on HSE06's bands with spin–orbit coupling, as our own script fitted them to its levels and r²SCAN's", "program": "The DFT code and BoltzTraP2 26.3.1", "known_error": "In our only tests with gaps over 1 eV in r²SCAN, on three oxides and TiCoSb, whose gaps reach 2.2 eV, it fell short of all 14 measured coefficients, typically by a third."}, "notes": ["BoltzTraP2 interpolated the bands from 116 k-points that symmetry leaves distinct, and misses further points near the edges by about 2 meV.", "Each mass is that of one parabolic band with as many holes and the same conductivity or Seebeck coefficient.", "The values without an axis are for grains of all orientations side by side.", "While one sign of carrier conducts, the coefficient depends on how the relaxation time changes with energy, and not on its length. The second set of values has scattering in proportion to the density of states, which in doped crystals missed measurements by more, nearly always falling short, and sometimes had the wrong sign.", "Doping only moves the Fermi level in the static crystal's bands, which is crude at 10²¹ per cm³. Phonon drag and polarons are left out, and whether the crystal can be so doped or so heated isn't calculated.", "The remaining notes are on the crystal's structure and ground state.", "The gap of a halide in r²SCAN is typically 25 to 35% too narrow, by our tests."], "caution": "Some of these results are doubtful; see the notes after them.", "values": {"net_doping_per_cm3": [1e+18, 1e+19, 1e+20, 1e+21], "seebeck_coefficient_microvolt_per_K": {"300 K": [844, 646, 448, 253], "600 K": [920, 722, 524, 326], "900 K": [963, 765, 566, 369]}, "seebeck_coefficient_with_scattering_by_density_of_states_microvolt_per_K": {"300 K": [783, 584, 388, 204], "600 K": [901, 703, 505, 311], "900 K": [956, 758, 560, 363]}, "seebeck_coefficient_by_axis_microvolt_per_K": {"a": {"300 K": [841, 643, 445, 250], "600 K": [927, 729, 530, 334], "900 K": [971, 773, 575, 377]}, "c": {"300 K": [864, 665, 466, 265], "600 K": [881, 683, 484, 284], "900 K": [898, 700, 502, 302]}}, "conductivity_over_relaxation_time_1e18_per_ohm_m_s": {"300 K": [0.0027, 0.027, 0.27, 2.6], "600 K": [0.002, 0.02, 0.2, 2.0], "900 K": [0.0018, 0.018, 0.18, 1.8]}, "conductivity_over_relaxation_time_by_axis_1e18_per_ohm_m_s": {"a": {"300 K": [0.0034, 0.034, 0.34, 3.2], "600 K": [0.0026, 0.026, 0.26, 2.5], "900 K": [0.0024, 0.024, 0.24, 2.4]}, "c": {"300 K": [0.0013, 0.013, 0.13, 1.3], "600 K": [0.0009, 0.009, 0.09, 0.87], "900 K": [0.00063, 0.0063, 0.063, 0.61]}}, "fermi_level_below_the_valence_band_top_eV": {"300 K": [-0.19, -0.13, -0.07, -0.01], "600 K": [-0.44, -0.32, -0.21, -0.08], "900 K": [-0.71, -0.53, -0.35, -0.17]}, "conductivity_mass_in_electron_masses": {"300 K": [10, 10, 10, 11], "600 K": [14, 14, 14, 14], "900 K": [15, 15, 15, 16]}, "seebeck_mass_in_electron_masses": {"300 K": [15, 15, 15, 15], "600 K": [14, 14, 14, 14], "900 K": [13, 13, 13, 13]}, "highest_power_factor_over_relaxation_time_1e10_W_per_m_K2_s": {"300 K": 17, "600 K": 21, "900 K": 25}, "doping_at_that_power_factor_per_cm3": {"300 K": 1e+21, "600 K": 1e+21, "900 K": 1e+21}, "seebeck_coefficient_at_that_power_factor_microvolt_per_K": {"300 K": 253, "600 K": 326, "900 K": 369}, "gap_of_these_bands_eV": 8.6}, "structure": {"cell": {"a": 4.052, "c": 13.791}, "sites": [["Rb", "4e", 0, 0, 0.3513], ["Mg", "2a", 0, 0, 0], ["F", "4c", 0, 0.5, 0], ["F", "4e", 0, 0, 0.1446]], "relaxed_in": "r²SCAN", "starting_structure": "a calculated one from the Materials Project"}, "ground_state": {"method": "r²SCAN", "program": "dft", "energy_above_hull_meV_per_atom": 0, "magnetic_order": "none"}, "notes_on_the_results": {"notes": ["The holes are so heavy that they may hop rather than move in bands, which the calculation assumes.", "The bands are r²SCAN's, corrected by a fit to HSE06's own levels at 51 k-points. Near the edges the fit misses a point that is left out of it by about 2 meV, on average.", "The bands have a gap of 8.60 eV, against a gap of 7.30 eV in r²SCAN with spin–orbit coupling.", "Within 0.3 eV of their top, the valence bands have maxima at the zone-boundary point k = (0.5, 0.5, 0) (one valley), at the zone-boundary point k = (0.5, 0.5, 0.5) (one valley, 0.02 eV lower), at a point near k = (0.3, 0, 0.01) (4 valleys, 0.03 eV lower), at the zone-boundary point k = (0, 0, 1) (one valley, 0.06 eV lower) and further off at other points. Here k is in the reciprocal axes of the conventional cell. Valleys with a barrier of under 15 meV between them count as one.", "The highest power factor is sought among the dopings of 10¹⁷ to 10²¹ per cm³ that give the coefficient the carriers' own sign, and leave the Fermi level within 0.5 eV of the gap. At 300, 600 and 900 K it is still rising at one of those limits."]}, "run_times": {"this_property": ["r²SCAN+SOC single point with band energies, 2 runs (7 atoms, 72 k-points): 9 s (bands at 48 k-points) and 11 s (bands at 87 k-points) on 16 vCPUs (Intel Xeon).", "r²SCAN+SOC single point with band energies, 3 runs (7 atoms, 72 k-points): from 7 s (bands at 12 k-points) to 17 s (bands at 19 k-points) on 4 vCPUs, summing to 34 s.", "Gaussian-process model of a hybrid's correction to the bands, 3 runs: 1 to 2 s each on 4 vCPUs (AMD EPYC), summing to 5 s.", "HSE06+SOC single point with band energies, 2 runs (7 atoms, 75 k-points, light settings): 28 s (bands at 17 k-points) and 77 s (bands at 22 k-points) on 16 vCPUs (Intel Xeon).", "BoltzTraP2, band interpolation and Boltzmann transport (7 atoms, 11 bands, 116 irreducible k-points): 6 s on 4 vCPUs (AMD EPYC).", "BoltzTraP2, band interpolation and search for valleys (7 atoms, 11 bands, 116 irreducible k-points): 4 s on 4 vCPUs (AMD EPYC).", "Together these used 37 vCPU-minutes."]}}